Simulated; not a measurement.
{"formula": "Gd3Ga5O12", "space_group": "Ia-3d", "property": "sound speeds, the Debye temperature, and rough estimates of the thermal conductivity", "method": {"name": "Christoffel's equation for sound, starting from the crystal as relaxed in PBE+D3", "program": "dft", "run_in": "PBE+D3", "by_quantity": ["Debye temperature, longitudinal speed of sound, transverse speed of sound: PBE+D3, from the elastic constants"], "in_general": "The elastic constants, from strained cells in the ground state's own method, give the speeds and the Debye temperature. Cahill's model gives the conductivity of a glass, and Slack's formula a rough one for the crystal, with no scattering calculated and the anharmonicity guessed from Poisson's ratio. In our test on 51 measured crystals, with r²SCAN's elastic constants, Slack's was typically off by a factor of 2.6, either way. The ground state's own program gives the stresses. Our own scripts fit the elastic constants to them, and apply the published formulas."}, "structure": {"cell": {"a": 12.427}, "sites": [["Gd", "24c", 0.125, 0, 0.25], ["Ga", "16a", 0, 0, 0], ["Ga", "24d", 0.375, 0, 0.25], ["O", "96h", 0.0281, 0.0549, 0.6496]], "relaxed_in": "PBE+D3", "starting_structure": "a measured one from the Crystallography Open Database"}, "values": {"longitudinal_sound_speed_of_a_polycrystal_in_km/s": 6.13, "shear_sound_speed_of_a_polycrystal_in_km/s": 3.35, "Debye_mean_of_the_sound_speeds_in_km/s": 3.73, "highest_sound_speed_in_any_direction_in_km/s": 6.18, "lowest_sound_speed_in_any_direction_in_km/s": 3.26, "acoustic_impedance_of_a_polycrystal_in_MRayl": 43.0, "Debye_temperature_from_the_elastic_constants_in_K": 486, "least_lattice_thermal_conductivity_at_300_K_by_Cahill's_model_in_W/(m_K)": 1.15, "lattice_thermal_conductivity_at_300_K_by_Slack's_formula_in_W/(m_K)": 2.6}, "notes_on_the_results": {"notes": ["Sound, from the elastic constants by the DFT code's PBE+D3: in a polycrystal 6.13 km/s lengthwise and 3.35 in shear, from a bulk modulus of 159 GPa, a shear modulus of 78.6 GPa and a density of 7.01 g/cm³. Its acoustic impedance is 43.0 MRayl.", "The three waves' speeds in km/s are 6.07, 3.41 and 3.41 along a. Over all directions they range from 3.26 to 6.18.", "Debye temperature: 486 K, from a mean speed of 3.73 km/s, which is over the single crystal's directions and weights the slowest waves most.", "Cahill's model gives 1.15 W/(m K) at 300 K for the conductivity that its lattice would have as a glass, which is roughly the least that it could have.", "Slack's formula gives 2.6 W/(m K) at 300 K, for 80 atoms in the primitive cell and a Grüneisen parameter of 1.70, which is only guessed from Poisson's ratio, 0.29. No scattering of phonons was calculated."]}, "run_times": {"this_calculation": ["PBE+D3 relaxation in a fixed cell for the elastic constants, 5 runs (80 atoms, 3×3×3 k-mesh, spin-polarised): from 3.4 min (3 steps) to 39 min (5 steps) on 16 vCPUs, summing to 89 min."]}}